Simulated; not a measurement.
{"formula": "Ba2LuRuO6", "space_group": "Fm-3m", "property": "refractive index and optical absorption", "method": {"name": "r²SCAN by independent particles, moved to HSE06's gap, without excitons, local fields, phonons or spin–orbit coupling", "program": "dft", "known_error": "We have no test on magnets, and in our tests on 54 other crystals with direct gaps over 1.2 eV, it missed the refractive index measured below the gap by 3% on average."}, "notes": ["r²SCAN puts lutetium's filled 4f level too high, so it may form the valence top here or mix into it, where a real crystal's doesn't.", "The onsets share the error of HSE06's gap. In our one test on a magnet of a 4d or 5d metal HSE06's gap was about 2 eV wider than the measured one, and in 44 magnetic insulators of 3d metals it missed by 0.7 eV on average.", "The remaining notes are on the crystal's structure and ground state.", "r²SCAN can choose the wrong magnetic order, or give one to a crystal that really has none."], "caution": "Some of these results are doubtful; see the notes after them.", "values": {"refractive_index_at_long_wavelengths": 2.3, "electronic_permittivity": 5.3, "refractive_index_at_589_nm": 2.47, "abbe_number": null, "onset_of_direct_absorption_at_1_per_μm_eV": 2.9, "onset_above_band_gap_eV": 0.71, "onset_of_direct_absorption_at_10_per_μm_eV": 2.97, "direct_absorption_at_589_nm_per_μm": 0, "efficiency_of_an_ideal_solar_cell_0.5_μm_thick_by_direct_absorption_percent": 5.4}, "structure": {"cell": {"a": 8.281}, "sites": [["Ba", "8c", 0.25, 0.25, 0.25], ["Lu", "4a", 0, 0, 0], ["Ru", "4b", 0.5, 0.5, 0.5], ["O", "24e", 0.2633, 0, 0]], "relaxed_in": "r²SCAN", "starting_structure": "a measured one from the Crystallography Open Database"}, "ground_state": {"method": "r²SCAN", "program": "dft", "energy_above_hull_meV_per_atom": 0, "magnetic_order": "antiferromagnetic"}, "notes_on_the_results": {"notes": ["Every transition is moved up by 1.26 eV, which makes the least direct gap 2.31 eV, as in HSE06. The band gap in HSE06 is 2.18 eV, and without phonons nothing is absorbed between the two.", "The transition across r²SCAN's least direct gap is forbidden or nearly so: its Kane energy 2|p|²/m is under 0.01 eV. The first transition at that point whose mean Kane energy is 1 eV or more lies 0.83 eV higher.", "Direct absorption that is under 1 per μm, but can still matter in a thick piece, begins at the least direct gap of 2.31 eV.", "The polarisations' onsets lie close together: their spread, from where one reaches 1 per μm to where all do, is 0.05 eV.", "Up to 9 eV, the mean ε₂, smoothed, has 5 peaks, of which the lowest in energy and the most prominent are 5.9 at 3.1 eV, 7.6 at 4.4 eV, 4.1 at 6.4 eV and 8.0 at 8.8 eV.", "The mean index rises by 0.2038 from 656 to 486 nm, for an Abbe number of 7.2, which doesn't count, since the crystal absorbs at or near those wavelengths.", "Sunlight (AM1.5G) offers 11.0 mA/cm² above the band gap of 2.18 eV, of which a film 500 nm thick on a mirror, with no reflection at its front, absorbs 3.2 by direct transitions. With only the radiative loss of a perfect absorber with that gap, a film's efficiency would be 5.4%. That is as uncertain as the absorption near the edge.", "The shift exceeds the gap that it corrects, so the strength of the absorption near the edge is uncertain. Where that absorption is strong, the index is uncertain too, even at long wavelengths. In a magnet one shift for all transitions is crude, and those within an ion's own shell, which colour many such crystals, are missing. Its magnetic order, with its orbitals, has less symmetry than the given structure, and so adds to any difference between polarisations. Domains, or warmth, would average that part out.", "The order of its spins splits polarisations that the given structure makes alike, so the spread of the onsets is unsure, and the birefringence may owe something to that order.", "The remaining notes are on the crystal's structure and ground state.", "Without a U, the gap in r²SCAN of a compound with moments on an open d shell can be several times too narrow.", "The ground state leaves out spin–orbit coupling, which is strong on Ru, and can change or remove the moments, and with them the order and any gap."]}, "run_times": {"this_property": ["HSE06 single point (20 atoms, 32 k-points, spin-polarised): 24 s on 16 vCPUs (AMD EPYC).", "r²SCAN single point with independent-particle optics, 2 runs (20 atoms, 150 k-points, spin-polarised): 44 s (1 k-point for the optics, 66 empty bands) and 10 min (101 empty bands) on 16 vCPUs (AMD EPYC).", "Together these used 3.1 vCPU-hours."]}}